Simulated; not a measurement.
{"formula": "FeSi2", "space_group": "Cmce", "property": "relaxed structure and ground state", "method": {"name": "r²SCAN", "program": "dft", "in_general": "The crystal is relaxed with density functional theory in a plane-wave PAW code, using r²SCAN, a meta-GGA functional, with spin. DFT starts from a learned potential's guess (PET-MAD or PET-OMat) where that lies near the starting structure, and from the starting structure too where the guess goes far. A few collinear magnetic orders are tried wherever a moment survives, and the relaxation keeps the starting symmetry unless such an order lowers it. All this is at 0 K, for perfectly ordered crystals, without zero-point energy, spin–orbit coupling, a Hubbard U or long-range dispersion forces.", "caveats": ["r²SCAN puts the magnetic metals Cr, Fe and Co too low in energy beside many of their compounds, so one that has been made can seem unstable, most of all where that element is among its competing phases. In our tests, the formation energies of CoSb, Co₂P, Zr₂Co, HfCo₂, FeGe, FeSi and Cr₃Si lay about 0.1 to 0.2 eV per atom above measured ones, but those of Pt's alloys with Cr or Fe (CrPt₃, FePt, FePt₃ and Fe₃Pt) lay about as far below."]}, "notes": ["r²SCAN puts the magnetic metals Cr, Fe and Co too low in energy beside many of their compounds, so one that has been made can seem unstable, most of all where that element is among its competing phases. In our tests, the formation energies of CoSb, Co₂P, Zr₂Co, HfCo₂, FeGe, FeSi and Cr₃Si lay about 0.1 to 0.2 eV per atom above measured ones, but those of Pt's alloys with Cr or Fe (CrPt₃, FePt, FePt₃ and Fe₃Pt) lay about as far below."], "structure": {"cell": {"a": 9.815, "b": 7.704, "c": 7.755}, "sites": [["Fe", "8d", 0.2168, 0, 0], ["Fe", "8f", 0, 0.1932, 0.1878], ["Si", "16g", 0.1267, 0.0444, 0.727], ["Si", "16g", 0.1282, 0.2265, 0.4506]], "relaxed_in": "r²SCAN", "starting_structure": "a measured one from the Crystallography Open Database", "before_relaxation": {"space_group": "Cmce", "cell": {"a": 9.863, "b": 7.791, "c": 7.833}, "sites": [["Fe", "8d", 0.2146, 0, 0], ["Fe", "8f", 0, 0.1914, 0.1851], ["Si", "16g", 0.1273, 0.045, 0.7261], ["Si", "16g", 0.1282, 0.2254, 0.4488]]}}, "values": {"volume_Å3_per_atom": 12.22, "density_g_per_cm3": 5.08, "formation_energy_eV_per_atom": -0.284, "cohesive_energy_eV_per_atom": 4.95, "band_gap_eV": 0.95, "least_direct_gap_eV": 1.01, "magnetic_order": "none"}, "measured": ["Measured at an unlisted temperature: a = 9.863 Å, b = 7.791 Å and c = 7.833 Å (Dusausoy et al., Acta Crystallographica B 27, 1209, 1971; COD 2106045). The relaxed volume is 2.6% smaller. In the measured cell, the relaxed fractional coordinates put every atom within 0.03 Å of its measured place."], "notes_on_the_results": {"notes": ["Relaxed FeSi₂: space group Cmce, 24 atoms in the primitive cell, 12.22 Å³ per atom, 5.08 g/cm³", "Neighbours: Fe1 has 8 Si at 2.31 to 2.36 Å and 2 Fe at 2.98 Å. Fe2 has 8 Si (4 at 2.31, 2 at 2.39 and 2 at 2.41 Å) and 2 Fe at 2.98 Å. Si1 has 4 Fe at 2.31 to 2.39 Å and 5 Si at 2.45 to 2.56 Å. Si2 has 4 Fe (2 at 2.31, 1 at 2.35 and 1 at 2.41 Å) and 5 Si at 2.47 to 2.56 Å.", "Formation energy: −0.284 eV per atom, from ferromagnetic bcc Fe (space group Im-3m) and Si (space group Fd-3m).", "Magnetism: no moments survive from a start with parallel spins.", "Band gap (r²SCAN): 0.95 eV, indirect, from the zone-boundary point k = (1, 0, 0) to a point near k = (0.19, 0, 0.33). The least direct gap is 1.01 eV, at the zone-boundary point k = (1, 0, 0). Here k is in the reciprocal axes of the conventional cell."]}, "run_times": {"this_calculation": ["r²SCAN single point, 2 runs (24 atoms): 26 s (36 k-points, spin-polarised) and 75 s (128 k-points) on 4 vCPUs.", "r²SCAN relaxation (24 atoms, 36 k-points, 6 steps): 15 s on 4 vCPUs (Intel Xeon 6975P-C).", "r²SCAN single point with band energies, 2 runs (24 atoms, 72 k-points): 21 s (bands at 20 k-points) and 36 s (bands at 102 k-points) on 4 vCPUs (Intel Xeon 6975P-C).", "Together these used 12 vCPU-minutes."]}}